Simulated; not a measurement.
{"series": "Ru(CO)4* → Ru(CO)3* + CO*, on the clean faces of conductors", "what_changes": "the face", "about": "These values are gathered from the members' own records, and the series may have further members that aren't given here. A pair of members is compared in the methods that have both. The methods disagree on it if two put it in opposite orders, each by more than any stated margin, and it's otherwise too close to tell if one is within that margin. Signs are counted likewise. A percentage is null where the mean size is within the margin. Agreement between methods doesn't show that they're right.", "quantities": [{"quantity": "the reaction's energy, in eV", "methods_and_checks": ["Plane-wave PAW DFT. rev-vdW-DF2 made the structures and vibrations, from starts that learned potentials proposed, and r²SCAN+rVV10, optB88-vdW and RPBE are single points on those structures. optB88-vdW is close kin to rev-vdW-DF2, so their agreement shows little, and RPBE has no dispersion, so it binds large fragments too weakly. A star marks what is adsorbed. Each fragment is alone in its cell on a clean face, where a film that grows is crowded and rough. Energies are electronic, with no zero-point energy unless they say so. Against 9 binding energies of H, O and small molecules on Ru, Rh and Ir, derived from measurements, the mean absolute error was 0.33 eV (29% of the mean size) in rev-vdW-DF2, 0.49 (43%) in r²SCAN+rVV10, 0.33 (29%) in optB88-vdW and 0.29 (25%) in RPBE. In rev-vdW-DF2, all of them were too strong. RPBE's error is mostly that of NH₃ and two alkanes, which it binds too weakly or not at all. In rev-vdW-DF2, 7 differences between them of over 0.2 eV (0.61 on average) were 25% off, and 100% had the right sign. So rev-vdW-DF2 missed our pass mark (0.2 eV and 25%, with differences under 50% off and 85% right in sign). Trends between faces are barely tested. No measured case had a halogen, a precursor or a large ligand, or was on Mo or a compound. In all 26 whole reactions that were checked against tabulated enthalpies (of metal halides, carbonyls and RuO₄), all four methods put the way from the gaseous precursor to the film too far uphill, by a mean 1.6 to 1.9 eV a molecule (47% to 57% of the mean size). Their spread doesn't show this error, and how it's shared among the steps is unknown."], "members": [{"member": "CsCl-type RuSi(110)", "rev-vdW-DF2": -0.4, "r²SCAN+rVV10": -0.4, "optB88-vdW": -0.38, "RPBE": -0.4}, {"member": "Ru(0001)", "note": "Ru(CO)4* has a ligand that touches its Ru only by another atom than the usual C, which is 2.64 Å away. Ru(CO)3* has a ligand that touches its Ru only by another atom than the usual C, which is 2.60 Å away.", "rev-vdW-DF2": -0.49, "r²SCAN+rVV10": -0.46, "optB88-vdW": -0.59, "RPBE": -0.72}, {"member": "RuAl(100)", "rev-vdW-DF2": -0.68, "r²SCAN+rVV10": -0.74, "optB88-vdW": -0.66, "RPBE": -0.82}, {"member": "RuAl(110)", "note": "Ru(CO)4* has a ligand that touches its Ru only by another atom than the usual C, which is 2.55 Å away. Ru(CO)4* has a ligand that touches its Ru only by another atom than the usual C, which is 2.88 Å away. Ru(CO)4* is 0.19 eV higher in rev-vdW-DF2 in the lowest pose found with no bond past the usual limit.", "rev-vdW-DF2": 0.12, "r²SCAN+rVV10": 0.25, "optB88-vdW": 0.1, "RPBE": -0.12}]}, {"quantity": "the barrier, as the rise from the reactants to the highest of them, the top and the products, in eV"}]}